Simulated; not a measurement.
{"formula": "LaCrRuO6", "space_group": "P-1", "property": "lattice thermal conductivity", "of": {"temperature_K": 300}, "method": {"name": "harmonic phonons by finite displacements in r²SCAN+U", "program": "Our DFT code for the forces and phonopy 4.13 for the interpolation, with our own scripts for the force constants and sums", "known_error": "In our tests of r²SCAN, 11 of 136 crystals with a measured structure had an imaginary mode, and in 7 crystals whose lowest mode was at 20i to 73i cm⁻¹, VASP's lay within 9 cm⁻¹ of it."}, "notes": ["Wavevectors q are in the reciprocal axes of the conventional cell.", "The remaining notes are on the crystal's structure and ground state.", "r²SCAN+U can choose the wrong magnetic order, or give one to a crystal that really has none.", "With a U, an order of the d orbitals can distort a crystal far more than it really does."], "caution": "Some of these results are doubtful; see the notes after them.", "values": {"conductivity_W_per_m_K": null}, "structure": {"cell": {"a": 5.066, "b": 5.084, "c": 10.365, "alpha": 90.19, "beta": 90.73, "gamma": 119.14}, "sites": [["La", "1a", 0, 0, 0], ["La", "1b", 0, 0, 0.5], ["Cr", "2i", 0.3308, 0.6723, 0.2507], ["Ru", "2i", 0.3314, 0.6711, 0.7502], ["O", "2i", 0.0062, 0.3729, 0.3544], ["O", "2i", 0.0085, 0.6226, 0.147], ["O", "2i", 0.3673, 0.3684, 0.65], ["O", "2i", 0.3704, 0.3721, 0.1491], ["O", "2i", 0.3726, 0.0033, 0.8556], ["O", "2i", 0.3779, 0.9903, 0.3533]], "relaxed_in": "r²SCAN+U (U = 1 eV on Cr)", "starting_structure": "a calculated one from the Open Quantum Materials Database"}, "ground_state": {"method": "r²SCAN+U", "program": "our DFT code", "energy_above_hull_meV_per_atom": 31, "magnetic_order": "antiferromagnetic", "kind_of_order_is_decided_in_this_method": false}, "notes_on_the_results": {"notes": ["No conductivity was calculated, since the Boltzmann equation needs every phonon to be real.", "There are imaginary modes at 1 of the 8 wavevectors that were calculated. The lowest calculated mode is 14i cm⁻¹ at q = (1/2, 1/2, 0). It has 59% of its kinetic energy on La, 22% on O and 13% on Ru. La moves furthest. So the crystal would probably distort at 0 K, unless zero-point motion prevents it. Heat can make such a structure stable, which harmonic phonons can't show.", "Its d or f orbitals are ordered, and how its modes split depends on which of their states the search found.", "The remaining notes are on the crystal's structure and ground state.", "The crystal's structure is within 0.1 Å of space group C2/c.", "The crystal's relaxation began in space group P-31c with 18 atoms in the primitive cell, and didn't keep that symmetry.", "The magnetic order is undecided, since the states that were compared may fill their orbitals differently.", "The crystal has moments on Ru, which has no U, and in our tests on such compounds the gap in r²SCAN+U was typically a third of HSE06's.", "The ground state leaves out spin–orbit coupling, which is strong on Ru, and can change or remove the moments, and with them the order and any gap."]}, "run_times": {"this_property": ["Our DFT code, r²SCAN+U single point, 259 runs (spin-polarised): from 1.9 min (36 atoms, 128 k-points) to 25 min (72 atoms, 64 k-points) on 16 vCPUs, summing to 35 h.", "Our DFT code, PBEsol+U single point, 4 runs (36 atoms, spin-polarised): from 19 s (24 k-points) to 91 s (128 k-points) on 16 vCPUs (Intel Xeon), summing to 3.4 min.", "Our DFT code, PBEsol+U search for the lowest filling of the orbitals (36 atoms, 12 k-points, spin-polarised, light settings): 6.9 min on 4 vCPUs (Intel Xeon).", "Our DFT code, PBEsol+U relaxation (36 atoms, 54 k-points, spin-polarised, 9 steps): 2.2 min on 16 vCPUs (Intel Xeon).", "Our DFT code, PBEsol+U single point with band energies, 3 runs (36 atoms, 96 k-points, spin-polarised): from 62 s (bands at 15 k-points) to 4.9 min (bands at 185 k-points) on 16 vCPUs (Intel Xeon), summing to 7.7 min.", "Our DFT code, PBEsol+U DFPT permittivity and Born charges with their ground state (36 atoms, 96 k-points, further k-points of its own for the field's response, spin-polarised): 14 min on 16 vCPUs (Intel Xeon).", "phonopy, phonon spectrum and thermal properties from given force constants (18 atoms): 36 s on 4 vCPUs (Intel Xeon).", "phonopy, phonon density of states from given force constants (18 atoms): 11 s on 4 vCPUs (Intel Xeon).", "Together these used 566 vCPU-hours."]}}